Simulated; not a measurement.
{"formula": "Eu5V3O7S6", "space_group": "Pmmn", "property": "band gap", "method": {"name": "HSE06, without phonons or spin–orbit coupling", "program": "dft", "known_error": "In our tests HSE06 and r²SCAN disagreed on which magnets are half-metals, as on Co₂MnSi and Co₂FeSi, and we have no test of one spin's gap against measurement."}, "notes": ["HSE06 exaggerates a metal's splitting of the spins, and can make a half-metal of one that really has no such gap, or no moments.", "The calculation keeps the crystal's symmetry, so it could miss a gap that needs orbitals or charges to order, or atoms to pair.", "The remaining notes are on the crystal's structure and ground state.", "r²SCAN can make the volume of a compound of divalent Eu 5% too small. It also binds trivalent Eu too weakly, by about 0.6 eV for each Eu atom beyond its usual error, in our test against measurement.", "r²SCAN can give a metal moments that are too large, or that the real one lacks, and can choose the wrong order."], "caution": "Some of these results are doubtful; see the notes after them.", "values": {"band_gap_eV": 0.0, "gap_of_one_spin_eV": 2.18}, "structure": {"origin_choice": 2, "cell": {"a": 3.704, "b": 17.667, "c": 10.102}, "sites": [["Eu", "2a", 0.25, 0.25, 0.229], ["Eu", "4e", 0.25, 0.0866, 0.5897], ["Eu", "4e", 0.25, 0.6374, 0.0283], ["V", "2b", 0.25, 0.75, 0.3148], ["V", "4e", 0.25, 0.0566, 0.2481], ["O", "2b", 0.25, 0.75, 0.9014], ["O", "4e", 0.25, 0.1267, 0.1161], ["O", "4e", 0.25, 0.5, 0.3948], ["O", "4e", 0.25, 0.6494, 0.2906], ["S", "2a", 0.25, 0.25, 0.5355], ["S", "2a", 0.25, 0.25, 0.8586], ["S", "4e", 0.25, 0.0144, 0.8525], ["S", "4e", 0.25, 0.6316, 0.6441]], "relaxed_in": "r²SCAN", "starting_structure": "a measured one from the Crystallography Open Database"}, "ground_state": {"method": "r²SCAN", "program": "dft", "energy_above_hull_meV_per_atom": 20, "band_gap_eV": 0.0, "magnetic_order": "ferromagnetic", "kind_of_order_is_decided_in_this_method": false}, "notes_on_the_results": {"notes": ["It is a half-metal in HSE06: the minority spin has a gap of 2.18 eV, with the Fermi level about 1.1 eV above the gap's lower edge.", "HSE06's state is the lower of two that were found with the d or f orbitals filled differently, by 1 meV per atom.", "In r²SCAN it is a half-metal too.", "The remaining notes are on the crystal's structure and ground state.", "Its Eu has a moment of about 6 μB, which marks it as trivalent, or nearly so. The real trivalent ion has no moment in its ground state, since its orbital moment, which is left out here, cancels its spin. r²SCAN also puts its one empty majority-spin 4f level at or just above the Fermi level, which closes any real gap or makes it far too narrow.", "The magnetic order is undecided, since the lowest states are too close to rank with confidence.", "r²SCAN puts europium's filled 4f states too high, which often closes a gap, and then makes its magnetic order unreliable. In that functional the crystal's electrons nearly fill whole bands, so the real one may well be a semiconductor."]}, "run_times": {"this_property": ["HSE06 single point with band energies, 2 runs (42 atoms, 10 k-points, bands at 13 k-points, spin-polarised): 2.6 to 3.2 min each on 32 vCPUs (AMD EPYC).", "PBEsol+U single point, 4 runs (42 atoms, 6 k-points, spin-polarised): 31 to 33 s each on 4 vCPUs (AMD EPYC), summing to 2.1 min.", "PBEsol+U search for the lowest filling of the orbitals (42 atoms, 6 k-points, spin-polarised, light settings): 7.2 min on 16 vCPUs (AMD EPYC).", "Together these used 5.2 vCPU-hours."]}}